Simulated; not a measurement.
{"pair": "Mo–Xe", "atomic_numbers": [42, 54], "series": ["Short-range repulsion between Mo and another atom", "Short-range repulsion between Xe and another atom"], "about": "The energy of two neutral atoms as they're pushed together, over that of the separate atoms in the same method. It sets how an ion scatters and slows in plasma etching, sputtering and implantation. Each value is that of the lowest electronic state found with the nuclei at rest. A real collision can be too fast to stay in that state, and can eject electrons, and in a solid the neighbours change the last few eV.", "method": "All-electron calculations in PySCF, spin-unrestricted, with scalar relativity (spin-free X2C), Gaussian nuclei, density fitting and no spin–orbit coupling. The basis is Dyall's uncontracted all-electron triple-zeta one, to which we added even-tempered diffuse functions, and d and f functions in its gaps. It has no counterpoise correction. Of the functionals, r²SCAN is the main one, and only ωB97M-V has a term for dispersion.", "search": "At each distance r²SCAN searched the spins and the numbers of filled σ, π, δ and φ orbitals, in the like double-zeta basis, with real orbitals and the symmetry C2v. It moved one electron at a time, tried the neighbouring distances' configurations and orbitals, and tried opposite spins on the two atoms. The other methods ranked up to twelve of its configurations within 2 eV of its lowest, in that basis. Its own lowest few and each of theirs were then run in the triple-zeta basis, where each method gives its lowest. They all start from r²SCAN's orbitals, so they can miss a state that it puts higher or lacks, as where Hartree–Fock would part the two spins further, or slide into another of the same symmetry. No solution's stability was tested, so one may be a saddle point, and too high. For each free atom, up to eight within 2 eV were run in every method. A d-block atom was also run from every high-spin filling of its s and d orbitals, and of their hybrids. Under about 100 eV, Hartree–Fock then made a like search of its own for the pair, and gives the lower of its two results. MP2 and CCSD(T) weren't run on that search's states.", "correlated_methods": "CCSD(T) is unrestricted MP2 in the triple-zeta basis, plus the difference between CCSD(T) and MP2 in the double-zeta one, without its highest empty orbitals. For the pair it's the lowest over the configurations that are lowest in r²SCAN, ωB97M-V or MP2. A run with an amplitude over 0.6 has broken down, and isn't counted, for the pair or for an atom. CCSD(T) also needs the same Hartree–Fock determinant in both bases. So under 100 eV it isn't given where a jump in the difference between their MP2 correlation energies suggests otherwise, as at about 0.2% of points. MP2 and CCSD(T) correlate the outer 32 of the 96 electrons, and are given only at distances where a gap still lies between those and the rest. In MP2 tests of four heavy pairs that freeze shallow shells, that raised the repulsion by up to 4% at 20 to 110 eV, and by up to 16% at a few eV.", "formulas": "ZBL, Kr–C and Molière aren't calculations of this pair. They're the general screened Coulomb formulas that simulators of sputtering and implantation use, with the last two on Firsov's screening length, as in SDTrimSP's manual (Mutzke et al., report IPP 2019-02).", "numerical_checks": "A sample of 89 pairs was searched again, about twice as widely. Atoms with open d shells are the hardest to search, and there is one such atom in 39 of those pairs, and two in 14. Of the sample's 1845 distances, the second search was over 0.05 eV lower at 5 (at worst by 0.08 eV, for Mg–La at 2.2 Å, or 4% of its energy of 2.11 eV), and the first at 4 (at worst by 0.12 eV, for Br–Zr at 2 Å, or 7.1% of its energy of -1.67 eV). At 24 test geometries of 12 pairs, a much finer grid, exact integrals on the same density, and dropping fewer nearly dependent functions each moved r²SCAN's repulsion by at most 0.004 eV, and at most 0.7%.", "lab_check": "This sort of pair hasn't been checked against measurements, which we have only for pairs of noble gases. Pairs of noble gases missed our check against 26 curves of 14 pairs, which were fitted to the scattering of fast beams between 1954 and 1974, and mostly come from one review (Leonas, Sov. Phys. Usp. 15, 266 (1973)). At the middles of those curves, from 0.4 to 78 eV, r²SCAN's closest approach is off by a mean 5.4% (the mark was 5%, the signed mean is +3.7% and the worst 13%), CCSD(T)'s by 5.4% and the ZBL formula's by 9.7%. In its changes between pairs, of a mean 0.61 Å, r²SCAN is off by 21% (the mark was a third), with the right sign in 219 of the 222 over 0.1 Å.", "doubts": ["Some of these results are doubtful; see the notes after them."], "free_atoms_in_r²SCAN": {"Mo": {"spin": 6, "highest_filled_level_eV": -4.82}, "Xe": {"spin": 0, "highest_filled_level_eV": -8.59}}, "energies_eV": [{"distance_Å": 0.35, "r²SCAN": 8658.1, "LDA": 8632.4, "PBE0": 8652.5, "ωB97M-V": 8657.5, "Hartree–Fock": 8676.2, "MP2": 8668.3, "CCSD(T)": 8669.5, "ZBL": 8857.5, "Kr–C": 8245.4, "Molière": 9271.9}, {"distance_Å": 0.4, "r²SCAN": 5963.3, "LDA": 5941.9, "PBE0": 5959.5, "ωB97M-V": 5963.4, "Hartree–Fock": 5980.8, "MP2": 5972.9, "CCSD(T)": 5974.4, "ZBL": 6117.5, "Kr–C": 5660.9, "Molière": 6655.6}, {"distance_Å": 0.45, "r²SCAN": 4298.1, "LDA": 4280.0, "PBE0": 4295.4, "ωB97M-V": 4298.6, "Hartree–Fock": 4315.2, "MP2": 4307.3, "CCSD(T)": 4308.8, "ZBL": 4344.0, "Kr–C": 3990.0, "Molière": 4881.0}, {"distance_Å": 0.5, "r²SCAN": 3200.4, "LDA": 3185.4, "PBE0": 3198.7, "ωB97M-V": 3201.4, "Hartree–Fock": 3217.5, "MP2": 3209.0, "CCSD(T)": 3210.8, "ZBL": 3155.0, "Kr–C": 2874.3, "Molière": 3636.3}, {"distance_Å": 0.6, "r²SCAN": 1839.9, "LDA": 1827.0, "PBE0": 1838.2, "ωB97M-V": 1840.6, "Hartree–Fock": 1856.0, "MP2": 1845.0, "CCSD(T)": 1847.0, "ZBL": 1753.8, "Kr–C": 1571.3, "Molière": 2086.7}, {"distance_Å": 0.7, "r²SCAN": 1069.4, "LDA": 1059.1, "PBE0": 1068.2, "ωB97M-V": 1070.1, "Hartree–Fock": 1083.1, "MP2": 1071.9, "CCSD(T)": 1074.0, "ZBL": 1027.6, "Kr–C": 905.9, "Molière": 1235.1}, {"distance_Å": 0.8, "r²SCAN": 650.4, "LDA": 642.3, "PBE0": 649.9, "ωB97M-V": 651.2, "Hartree–Fock": 662.8, "MP2": 651.8, "CCSD(T)": 654.1, "ZBL": 626.1, "Kr–C": 542.7, "Molière": 746.9}, {"distance_Å": 0.9, "r²SCAN": 417.7, "LDA": 411.2, "PBE0": 417.6, "ωB97M-V": 418.5, "Hartree–Fock": 428.6, "MP2": 418.5, "CCSD(T)": 420.9, "ZBL": 393.5, "Kr–C": 334.5, "Molière": 459.0}, {"distance_Å": 1.0, "r²SCAN": 277.3, "LDA": 271.8, "PBE0": 277.1, "ωB97M-V": 277.7, "Hartree–Fock": 286.7, "MP2": 277.9, "CCSD(T)": 279.7, "ZBL": 253.7, "Kr–C": 210.4, "Molière": 285.7}, {"distance_Å": 1.1, "r²SCAN": 187.0, "LDA": 182.0, "PBE0": 186.8, "ωB97M-V": 187.2, "Hartree–Fock": 195.2, "MP2": 186.9, "CCSD(T)": 188.7, "ZBL": 167.3, "Kr–C": 134.5, "Molière": 179.6}, {"distance_Å": 1.2, "r²SCAN": 126.9, "LDA": 122.6, "PBE0": 126.7, "ωB97M-V": 127.1, "Hartree–Fock": 134.7, "MP2": 126.4, "CCSD(T)": 128.0, "ZBL": 112.6, "Kr–C": 87.0, "Molière": 113.8}, {"distance_Å": 1.3, "r²SCAN": 87.61, "LDA": 83.84, "PBE0": 87.44, "ωB97M-V": 87.97, "Hartree–Fock": 93.87, "MP2": 86.83, "CCSD(T)": 88.45, "ZBL": 77.14, "Kr–C": 56.8, "Molière": 72.65}, {"distance_Å": 1.4, "r²SCAN": 60.37, "LDA": 56.88, "PBE0": 60.02, "ωB97M-V": 60.31, "Hartree–Fock": 65.45, "MP2": 59.23, "CCSD(T)": 60.57, "ZBL": 53.74, "Kr–C": 37.37, "Molière": 46.65}, {"distance_Å": 1.5, "r²SCAN": 41.16, "LDA": 38.29, "PBE0": 40.76, "ωB97M-V": 40.95, "Hartree–Fock": 45.53, "MP2": 40.35, "CCSD(T)": 41.2, "ZBL": 38.01, "Kr–C": 24.73, "Molière": 30.1}, {"distance_Å": 1.6, "r²SCAN": 28.21, "LDA": 25.67, "PBE0": 27.85, "ωB97M-V": 27.95, "Hartree–Fock": 32.08, "MP2": 27.39, "CCSD(T)": 28.12, "ZBL": 27.25, "Kr–C": 16.45, "Molière": 19.52}, {"distance_Å": 1.8, "r²SCAN": 13.46, "LDA": 11.42, "PBE0": 13.16, "ωB97M-V": 13.12, "Hartree–Fock": 16.55, "MP2": 12.68, "CCSD(T)": 13.23, "ZBL": 14.52, "Kr–C": 7.373, "Molière": 8.294}, {"distance_Å": 2.0, "r²SCAN": 6.64, "LDA": 4.985, "PBE0": 6.396, "ωB97M-V": 6.206, "Hartree–Fock": 8.712, "MP2": 6.222, "CCSD(T)": 6.369, "ZBL": 8.046, "Kr–C": 3.347, "Molière": 3.569}, {"distance_Å": 2.2, "r²SCAN": 3.471, "LDA": 2.223, "PBE0": 3.377, "ωB97M-V": 3.056, "Hartree–Fock": 4.557, "MP2": 3.218, "CCSD(T)": 3.288, "ZBL": 4.595, "Kr–C": 1.536, "Molière": 1.551}, {"distance_Å": 2.4, "r²SCAN": 1.673, "LDA": 1.037, "PBE0": 1.655, "ωB97M-V": 1.673, "Hartree–Fock": 2.464, "MP2": 1.498, "CCSD(T)": 1.622, "ZBL": 2.685, "Kr–C": 0.71, "Molière": 0.68}, {"distance_Å": 2.6, "r²SCAN": 0.804, "LDA": 0.329, "PBE0": 0.812, "ωB97M-V": 0.814, "Hartree–Fock": 1.403, "MP2": 0.69, "CCSD(T)": 0.769, "ZBL": 1.596, "Kr–C": 0.331, "Molière": 0.3}, {"distance_Å": 2.8, "r²SCAN": 0.382, "LDA": 0.024, "PBE0": 0.405, "ωB97M-V": 0.406, "Hartree–Fock": 0.848, "MP2": 0.31, "CCSD(T)": 0.362, "ZBL": 0.961, "Kr–C": 0.155, "Molière": 0.133}, {"distance_Å": 3.0, "r²SCAN": 0.173, "LDA": -0.098, "PBE0": 0.205, "ωB97M-V": 0.211, "Hartree–Fock": 0.541, "MP2": 0.128, "CCSD(T)": 0.164, "ZBL": 0.585, "Kr–C": 0.073, "Molière": 0.059}, {"distance_Å": 3.25, "r²SCAN": 0.053, "LDA": -0.14, "PBE0": 0.087, "ωB97M-V": 0.1, "Hartree–Fock": 0.326, "MP2": 0.023, "CCSD(T)": 0.048, "ZBL": 0.317, "Kr–C": 0.029, "Molière": 0.022}, {"distance_Å": 3.5, "r²SCAN": 0.003, "LDA": -0.135, "PBE0": 0.034, "ωB97M-V": 0.053, "Hartree–Fock": 0.202, "MP2": -0.021, "CCSD(T)": -0.002, "ZBL": 0.174, "Kr–C": 0.011, "Molière": 0.008}], "closest_approach": {"about": "The turning point of a head-on collision with that energy in the centre-of-mass frame, by interpolating each method's energies.", "values": [{"energy_eV": 1, "distance_Å": {"r²SCAN": 2.541, "LDA": 2.408, "PBE0": 2.541, "ωB97M-V": 2.543, "Hartree–Fock": 2.732, "MP2": 2.505, "CCSD(T)": 2.53, "ZBL": 2.784, "Kr–C": 2.311, "Molière": 2.306}, "formulas'_errors_in_%_of_r²SCAN's_distance": {"ZBL": 9.6, "Kr–C": -9.0, "Molière": -9.2}, "of_the_methods_but_Hartree–Fock": {"spread_in_%_of_r²SCAN's_distance": 5.3, "against_ZBL": "all stop the atoms closer together"}}, {"energy_eV": 3, "distance_Å": {"r²SCAN": 2.242, "LDA": 2.124, "PBE0": 2.235, "ωB97M-V": 2.206, "Hartree–Fock": 2.334, "MP2": 2.22, "CCSD(T)": 2.227, "ZBL": 2.358, "Kr–C": 2.028, "Molière": 2.042}, "formulas'_errors_in_%_of_r²SCAN's_distance": {"ZBL": 5.2, "Kr–C": -9.5, "Molière": -8.9}, "of_the_methods_but_Hartree–Fock": {"spread_in_%_of_r²SCAN's_distance": 5.2, "against_ZBL": "all stop the atoms closer together"}}, {"energy_eV": 10, "distance_Å": {"r²SCAN": 1.883, "LDA": 1.832, "PBE0": 1.875, "ωB97M-V": 1.872, "Hartree–Fock": 1.957, "MP2": 1.865, "CCSD(T)": 1.875, "ZBL": 1.925, "Kr–C": 1.724, "Molière": 1.756}, "formulas'_errors_in_%_of_r²SCAN's_distance": {"ZBL": 2.3, "Kr–C": -8.4, "Molière": -6.7}, "of_the_methods_but_Hartree–Fock": {"spread_in_%_of_r²SCAN's_distance": 2.7, "against_ZBL": "all stop the atoms closer together"}}, {"energy_eV": 30, "distance_Å": {"r²SCAN": 1.584, "LDA": 1.561, "PBE0": 1.58, "ωB97M-V": 1.582, "Hartree–Fock": 1.62, "MP2": 1.577, "CCSD(T)": 1.583, "ZBL": 1.571, "Kr–C": 1.453, "Molière": 1.501}, "formulas'_errors_in_%_of_r²SCAN's_distance": {"ZBL": -0.8, "Kr–C": -8.2, "Molière": -5.2}, "of_the_methods_but_Hartree–Fock": {"spread_in_%_of_r²SCAN's_distance": 1.4, "against_ZBL": "they disagree on the sign"}}, {"energy_eV": 100, "distance_Å": {"r²SCAN": 1.264, "LDA": 1.254, "PBE0": 1.264, "ωB97M-V": 1.265, "Hartree–Fock": 1.282, "MP2": 1.262, "CCSD(T)": 1.267, "ZBL": 1.231, "Kr–C": 1.168, "Molière": 1.229}, "formulas'_errors_in_%_of_r²SCAN's_distance": {"ZBL": -2.6, "Kr–C": -7.6, "Molière": -2.8}, "of_the_methods_but_Hartree–Fock": {"spread_in_%_of_r²SCAN's_distance": 1.1, "against_ZBL": "all stop the atoms farther apart"}}, {"energy_eV": 300, "distance_Å": {"r²SCAN": 0.98, "LDA": 0.976, "PBE0": 0.98, "ωB97M-V": 0.981, "Hartree–Fock": 0.989, "MP2": 0.981, "CCSD(T)": 0.983, "ZBL": 0.961, "Kr–C": 0.923, "Molière": 0.99}, "formulas'_errors_in_%_of_r²SCAN's_distance": {"ZBL": -2.0, "Kr–C": -5.8, "Molière": 0.9}, "of_the_methods_but_Hartree–Fock": {"spread_in_%_of_r²SCAN's_distance": 0.7, "against_ZBL": "all stop the atoms farther apart"}}, {"energy_eV": 1000, "distance_Å": {"r²SCAN": 0.713, "LDA": 0.711, "PBE0": 0.713, "ωB97M-V": 0.713, "Hartree–Fock": 0.716, "MP2": 0.713, "CCSD(T)": 0.714, "ZBL": 0.705, "Kr–C": 0.681, "Molière": 0.742}, "formulas'_errors_in_%_of_r²SCAN's_distance": {"ZBL": -1.1, "Kr–C": -4.4, "Molière": 4.0}, "of_the_methods_but_Hartree–Fock": {"spread_in_%_of_r²SCAN's_distance": 0.4, "against_ZBL": "all stop the atoms farther apart"}}, {"energy_eV": 3000, "distance_Å": {"r²SCAN": 0.511, "LDA": 0.51, "PBE0": 0.511, "ωB97M-V": 0.511, "Hartree–Fock": 0.512, "MP2": 0.512, "CCSD(T)": 0.512, "ZBL": 0.508, "Kr–C": 0.4933, "Molière": 0.534}, "formulas'_errors_in_%_of_r²SCAN's_distance": {"ZBL": -0.6, "Kr–C": -3.5, "Molière": 4.4}, "of_the_methods_but_Hartree–Fock": {"spread_in_%_of_r²SCAN's_distance": 0.3, "against_ZBL": "all stop the atoms farther apart"}}]}, "momentum_transfer_cross_section": {"about": "The classical scattering integral of 1 − cos θ over the impact area, at that energy in the centre-of-mass frame, by our own quadrature. A calculated curve counts only where it's positive, so the pair's attraction is left out. The nuclear stopping is the energy that the moving atom loses to one at rest, integrated over the impact area, and so is that area times half its loss in a head-on collision. It's for the elements' mean masses, and leaves out electronic stopping.", "values": [{"energy_eV": 100, "area_Å²": {"r²SCAN": 5.78, "LDA": 5.68, "PBE0": 5.77, "ωB97M-V": 5.79, "Hartree–Fock": 5.96, "MP2": 5.75, "CCSD(T)": 5.8, "ZBL": 5.5, "Kr–C": 4.89, "Molière": 5.34}, "formulas'_errors_in_%_of_r²SCAN's_area": {"ZBL": -4.9, "Kr–C": -15.4, "Molière": -7.6}, "nuclear_stopping": {"Mo on Xe": {"energy_in_the_laboratory_eV": 173, "eV_Å²": {"r²SCAN": 488.0, "ZBL": 464.0}}, "Xe on Mo": {"energy_in_the_laboratory_eV": 237, "eV_Å²": {"r²SCAN": 668.0, "ZBL": 636.0}}}}, {"energy_eV": 300, "area_Å²": {"r²SCAN": 3.61, "LDA": 3.57, "PBE0": 3.61, "ωB97M-V": 3.61, "Hartree–Fock": 3.68, "MP2": 3.61, "CCSD(T)": 3.63, "ZBL": 3.42, "Kr–C": 3.14, "Molière": 3.56}, "formulas'_errors_in_%_of_r²SCAN's_area": {"ZBL": -5.2, "Kr–C": -13.0, "Molière": -1.4}, "nuclear_stopping": {"Mo on Xe": {"energy_in_the_laboratory_eV": 519, "eV_Å²": {"r²SCAN": 915.0, "ZBL": 867.0}}, "Xe on Mo": {"energy_in_the_laboratory_eV": 711, "eV_Å²": {"r²SCAN": 1250.0, "ZBL": 1190.0}}}}, {"energy_eV": 1000, "area_Å²": {"r²SCAN": 1.95, "LDA": 1.94, "PBE0": 1.95, "ωB97M-V": 1.96, "Hartree–Fock": 1.97, "MP2": 1.96, "CCSD(T)": 1.96, "ZBL": 1.9, "Kr–C": 1.78, "Molière": 2.09}, "formulas'_errors_in_%_of_r²SCAN's_area": {"ZBL": -2.5, "Kr–C": -9.1, "Molière": 6.7}, "nuclear_stopping": {"Mo on Xe": {"energy_in_the_laboratory_eV": 1731, "eV_Å²": {"r²SCAN": 1650.0, "ZBL": 1610.0}}, "Xe on Mo": {"energy_in_the_laboratory_eV": 2368, "eV_Å²": {"r²SCAN": 2260.0, "ZBL": 2200.0}}}}, {"energy_eV": 3000, "area_Å²": {"r²SCAN": 1.05, "LDA": 1.05, "PBE0": 1.05, "ωB97M-V": 1.05, "Hartree–Fock": 1.06, "MP2": 1.05, "CCSD(T)": 1.06, "ZBL": 1.03, "Kr–C": 0.966, "Molière": 1.15}, "formulas'_errors_in_%_of_r²SCAN's_area": {"ZBL": -2.3, "Kr–C": -8.2, "Molière": 8.8}, "nuclear_stopping": {"Mo on Xe": {"energy_in_the_laboratory_eV": 5192, "eV_Å²": {"r²SCAN": 2670.0, "ZBL": 2610.0}}, "Xe on Mo": {"energy_in_the_laboratory_eV": 7105, "eV_Å²": {"r²SCAN": 3650.0, "ZBL": 3570.0}}}}]}, "electronic_states": {"about": "In r²SCAN. The screening is the energy as a share of the bare nuclei's repulsion. The spin is the excess of electrons with one spin over those with the other, or 2S. Where S² is well over S(S + 1), the determinant mixes several spin states, and its spin needn't be the true ground state's. Other methods' spins are given where their lowest configuration's differs. A dipole is positive if the second atom's end is. The next configuration's energy is over the lowest's, and is given only where one that was run lies within 1 eV. It has to differ in its numbers of σ, π, δ or φ electrons, or of doubly filled orbitals.", "values": [{"distance_Å": 0.35, "screening": 0.0928, "electrons": "36 σ, 40 π, 16 δ, 4 φ", "spin": 0, "S²": 0.0, "highest_filled_level_eV": -5.01, "dipole_D": -4.07, "starts_tried": 10}, {"distance_Å": 0.4, "screening": 0.073, "electrons": "36 σ, 39 π, 17 δ, 4 φ", "spin": 2, "S²": 2.01, "highest_filled_level_eV": -3.73, "dipole_D": -4.13, "spin_in_other_methods": {"Hartree–Fock": 4, "MP2": 4}, "next_configuration_eV": 0.17, "starts_tried": 23}, {"distance_Å": 0.45, "screening": 0.0592, "electrons": "36 σ, 38 π, 18 δ, 4 φ", "spin": 4, "S²": 6.01, "highest_filled_level_eV": -4.65, "dipole_D": -3.7, "starts_tried": 24}, {"distance_Å": 0.5, "screening": 0.049, "electrons": "36 σ, 38 π, 19 δ, 3 φ", "spin": 4, "S²": 6.01, "highest_filled_level_eV": -3.74, "dipole_D": -3.57, "starts_tried": 32}, {"distance_Å": 0.6, "screening": 0.0338, "electrons": "37 σ, 40 π, 19 δ", "spin": 2, "S²": 2.01, "highest_filled_level_eV": -4.0, "dipole_D": 1.0, "spin_in_other_methods": {"MP2": 0}, "next_configuration_eV": 0.4, "starts_tried": 27}, {"distance_Å": 0.7, "screening": 0.0229, "electrons": "38 σ, 41 π, 17 δ", "spin": 2, "S²": 2.03, "highest_filled_level_eV": -2.91, "dipole_D": -0.34, "next_configuration_eV": 0.16, "starts_tried": 26}, {"distance_Å": 0.8, "screening": 0.0159, "electrons": "38 σ, 42 π, 16 δ", "spin": 2, "S²": 2.01, "highest_filled_level_eV": -4.01, "dipole_D": 2.77, "starts_tried": 22}, {"distance_Å": 0.9, "screening": 0.0115, "electrons": "37 σ, 43 π, 16 δ", "spin": 2, "S²": 2.01, "highest_filled_level_eV": -3.46, "dipole_D": 3.12, "next_configuration_eV": 0.49, "starts_tried": 15}, {"distance_Å": 1.0, "screening": 0.00849, "electrons": "37 σ, 43 π, 16 δ", "spin": 2, "S²": 2.01, "highest_filled_level_eV": -3.97, "dipole_D": 2.99, "spin_in_other_methods": {"LDA": 0}, "next_configuration_eV": 0.34, "starts_tried": 12}, {"distance_Å": 1.1, "screening": 0.0063, "electrons": "38 σ, 42 π, 16 δ", "spin": 2, "S²": 2.01, "highest_filled_level_eV": -4.11, "dipole_D": 2.42, "next_configuration_eV": 0.01, "starts_tried": 19}, {"distance_Å": 1.2, "screening": 0.00466, "electrons": "38 σ, 42 π, 16 δ", "spin": 2, "S²": 2.02, "highest_filled_level_eV": -4.63, "dipole_D": 1.55, "next_configuration_eV": 0.86, "starts_tried": 21}, {"distance_Å": 1.3, "screening": 0.00349, "electrons": "39 σ, 42 π, 15 δ", "spin": 4, "S²": 6.01, "highest_filled_level_eV": -4.87, "dipole_D": 0.73, "spin_in_other_methods": {"LDA": 2, "MP2": 0, "CCSD(T)": 0}, "next_configuration_eV": 0.18, "starts_tried": 25}, {"distance_Å": 1.4, "screening": 0.00259, "electrons": "40 σ, 41 π, 15 δ", "spin": 2, "S²": 2.01, "highest_filled_level_eV": -4.31, "dipole_D": 0.02, "spin_in_other_methods": {"LDA": 0, "PBE0": 4, "ωB97M-V": 4, "Hartree–Fock": 4, "MP2": 0, "CCSD(T)": 0}, "next_configuration_eV": 0.09, "starts_tried": 24}, {"distance_Å": 1.5, "screening": 0.00189, "electrons": "40 σ, 42 π, 14 δ", "spin": 4, "S²": 6.02, "highest_filled_level_eV": -4.62, "dipole_D": -0.59, "next_configuration_eV": 0.48, "starts_tried": 19}, {"distance_Å": 1.6, "screening": 0.00138, "electrons": "40 σ, 42 π, 14 δ", "spin": 4, "S²": 6.02, "highest_filled_level_eV": -4.37, "dipole_D": -0.64, "next_configuration_eV": 0.91, "starts_tried": 18}, {"distance_Å": 1.8, "screening": 0.000742, "electrons": "40 σ, 42 π, 14 δ", "spin": 4, "S²": 6.03, "highest_filled_level_eV": -3.83, "dipole_D": -0.43, "next_configuration_eV": 0.96, "starts_tried": 17}, {"distance_Å": 2.0, "screening": 0.000407, "electrons": "40 σ, 42 π, 14 δ", "spin": 4, "S²": 6.03, "highest_filled_level_eV": -3.44, "dipole_D": 0.02, "spin_in_other_methods": {"Hartree–Fock": 6}, "next_configuration_eV": 0.55, "starts_tried": 17}, {"distance_Å": 2.2, "screening": 0.000234, "electrons": "40 σ, 42 π, 14 δ", "spin": 6, "S²": 12.01, "highest_filled_level_eV": -3.02, "dipole_D": 3.81, "spin_in_other_methods": {"LDA": 4, "PBE0": 4, "ωB97M-V": 4, "CCSD(T)": 4}, "next_configuration_eV": 0.12, "starts_tried": 17}, {"distance_Å": 2.4, "screening": 0.000123, "electrons": "40 σ, 42 π, 14 δ", "spin": 6, "S²": 12.0, "highest_filled_level_eV": -3.26, "dipole_D": 3.45, "next_configuration_eV": 0.65, "starts_tried": 17}, {"distance_Å": 2.6, "screening": 6.4e-05, "electrons": "40 σ, 42 π, 14 δ", "spin": 6, "S²": 12.0, "highest_filled_level_eV": -3.51, "dipole_D": 3.01, "starts_tried": 17}, {"distance_Å": 2.8, "screening": 3.27e-05, "electrons": "40 σ, 42 π, 14 δ", "spin": 6, "S²": 12.0, "highest_filled_level_eV": -3.77, "dipole_D": 2.52, "starts_tried": 17}, {"distance_Å": 3.0, "screening": 1.59e-05, "electrons": "40 σ, 42 π, 14 δ", "spin": 6, "S²": 12.0, "highest_filled_level_eV": -4.01, "dipole_D": 2.03, "starts_tried": 18}, {"distance_Å": 3.25, "screening": 5.28e-06, "electrons": "40 σ, 42 π, 14 δ", "spin": 6, "S²": 12.0, "highest_filled_level_eV": -4.27, "dipole_D": 1.48, "starts_tried": 17}, {"distance_Å": 3.5, "screening": 2.87e-07, "electrons": "40 σ, 42 π, 14 δ", "spin": 6, "S²": 12.0, "highest_filled_level_eV": -4.48, "dipole_D": 1.01, "starts_tried": 16}]}, "convergence_with_the_basis": [{"distance_Å": 0.5, "r²SCAN_eV": {"double_zeta": 3233.6, "triple_zeta": 3200.4, "quadruple_zeta": 3184.5}, "triple_over_quadruple_in_%": 0.5}, {"distance_Å": 1.0, "r²SCAN_eV": {"double_zeta": 280.6, "triple_zeta": 277.3, "quadruple_zeta": 275.6}, "triple_over_quadruple_in_%": 0.6}, {"distance_Å": 1.6, "r²SCAN_eV": {"double_zeta": 28.69, "triple_zeta": 28.21, "quadruple_zeta": 28.05}, "triple_over_quadruple_in_%": 0.6}, {"distance_Å": 2.2, "r²SCAN_eV": {"double_zeta": 3.508, "triple_zeta": 3.471, "quadruple_zeta": 3.447}, "triple_over_quadruple_in_%": 0.7}], "against_VASP": {"about": "How close VASP's PAW files can come. These are other runs than those above: r²SCAN without spin and with Fermi smearing of 0.3 eV, for the pair and its atoms, so that both codes treat spin and occupations alike. The values are free energies. VASP had its PBE-made files, a cubic box of 11 Å and the stated cutoff. Its error is against PySCF with all electrons, and includes those of its frozen cores, its overlapping spheres, its cutoff and its box, and that of PySCF's basis. The box's reached 3.5% in tests with Cs, at 3 eV. VASP's error is given as a percentage only where the all-electron repulsion is over 3 eV. A null is a run that didn't converge or finish, as VASP's may not where its spheres overlap far.", "values": [{"distance_Å": 1.0, "all_electrons_eV": 273.2, "VASP_eV": {"Mo and Xe at 400 eV": 184.8, "Mo_pv and Xe at 400 eV": 304.3, "Mo_sv_GW and Xe_sv_GW at 900 eV": 287.8}, "error_in_%": {"Mo and Xe at 400 eV": -32.4, "Mo_pv and Xe at 400 eV": 11.4, "Mo_sv_GW and Xe_sv_GW at 900 eV": 5.3}}, {"distance_Å": 1.1, "all_electrons_eV": 182.9, "VASP_eV": {"Mo and Xe at 400 eV": 139.0, "Mo_pv and Xe at 400 eV": 213.4, "Mo_sv_GW and Xe_sv_GW at 900 eV": 188.3}, "error_in_%": {"Mo and Xe at 400 eV": -24.0, "Mo_pv and Xe at 400 eV": 16.7, "Mo_sv_GW and Xe_sv_GW at 900 eV": 3.0}}, {"distance_Å": 1.2, "all_electrons_eV": 123.0, "VASP_eV": {"Mo and Xe at 400 eV": 103.3, "Mo_pv and Xe at 400 eV": 147.8, "Mo_sv_GW and Xe_sv_GW at 900 eV": 126.7}, "error_in_%": {"Mo and Xe at 400 eV": -16.0, "Mo_pv and Xe at 400 eV": 20.2, "Mo_sv_GW and Xe_sv_GW at 900 eV": 3.0}}, {"distance_Å": 1.3, "all_electrons_eV": 83.64, "VASP_eV": {"Mo and Xe at 400 eV": 76.09, "Mo_pv and Xe at 400 eV": 101.3, "Mo_sv_GW and Xe_sv_GW at 900 eV": 86.09}, "error_in_%": {"Mo and Xe at 400 eV": -9.0, "Mo_pv and Xe at 400 eV": 21.1, "Mo_sv_GW and Xe_sv_GW at 900 eV": 2.9}}, {"distance_Å": 1.4, "all_electrons_eV": 56.25, "VASP_eV": {"Mo and Xe at 400 eV": 55.48, "Mo_pv and Xe at 400 eV": 68.91, "Mo_sv_GW and Xe_sv_GW at 900 eV": 57.61}, "error_in_%": {"Mo and Xe at 400 eV": -1.4, "Mo_pv and Xe at 400 eV": 22.5, "Mo_sv_GW and Xe_sv_GW at 900 eV": 2.4}}, {"distance_Å": 1.5, "all_electrons_eV": 37.62, "VASP_eV": {"Mo and Xe at 400 eV": 39.81, "Mo_pv and Xe at 400 eV": 46.44, "Mo_sv_GW and Xe_sv_GW at 900 eV": 38.15}, "error_in_%": {"Mo and Xe at 400 eV": 5.8, "Mo_pv and Xe at 400 eV": 23.5, "Mo_sv_GW and Xe_sv_GW at 900 eV": 1.4}}, {"distance_Å": 1.6, "all_electrons_eV": 25.05, "VASP_eV": {"Mo and Xe at 400 eV": 27.93, "Mo_pv and Xe at 400 eV": 30.86, "Mo_sv_GW and Xe_sv_GW at 900 eV": 25.2}, "error_in_%": {"Mo and Xe at 400 eV": 11.5, "Mo_pv and Xe at 400 eV": 23.2, "Mo_sv_GW and Xe_sv_GW at 900 eV": 0.6}}, {"distance_Å": 1.8, "all_electrons_eV": 10.73, "VASP_eV": {"Mo and Xe at 400 eV": 12.68, "Mo_pv and Xe at 400 eV": 12.97, "Mo_sv_GW and Xe_sv_GW at 900 eV": 10.71}, "error_in_%": {"Mo and Xe at 400 eV": 18.2, "Mo_pv and Xe at 400 eV": 20.9, "Mo_sv_GW and Xe_sv_GW at 900 eV": -0.2}}, {"distance_Å": 2.0, "all_electrons_eV": 4.162, "VASP_eV": {"Mo and Xe at 400 eV": 5.102, "Mo_pv and Xe at 400 eV": 5.046, "Mo_sv_GW and Xe_sv_GW at 900 eV": 4.132}, "error_in_%": {"Mo and Xe at 400 eV": 22.6, "Mo_pv and Xe at 400 eV": 21.2, "Mo_sv_GW and Xe_sv_GW at 900 eV": -0.7}}, {"distance_Å": 2.2, "all_electrons_eV": 1.269, "VASP_eV": {"Mo and Xe at 400 eV": 1.694, "Mo_pv and Xe at 400 eV": 1.664, "Mo_sv_GW and Xe_sv_GW at 900 eV": 1.247}}, {"distance_Å": 2.4, "all_electrons_eV": 0.115, "VASP_eV": {"Mo and Xe at 400 eV": 0.303, "Mo_pv and Xe at 400 eV": 0.306, "Mo_sv_GW and Xe_sv_GW at 900 eV": 0.099}}]}, "notes_on_the_results": {"doubts": ["At 2.2 Å a coupled-cluster amplitude is over 0.25, so one determinant describes the pair poorly, and MP2 and CCSD(T) are less sure there."]}, "run_times": ["a free atom's levels in PySCF, in r²SCAN and then Hartree–Fock, to choose its frozen core, 2 runs (1 atoms): 4 to 10 s each on 16 vCPUs (AMD EPYC).", "all-electron runs of a free atom in PySCF: a search of its configurations in r²SCAN, and then LDA, PBE0, ωB97M-V, Hartree–Fock, MP2 and CCSD(T), 2 runs (1 atoms): 33 to 209 s each on 16 vCPUs (AMD EPYC).", "all-electron runs of the pair at each distance in PySCF: a search of its configurations in r²SCAN, and then LDA, PBE0, ωB97M-V, Hartree–Fock, MP2 and CCSD(T) (2 atoms): 9,697 s on 32 vCPUs (Intel Xeon).", "a search of the pair's configurations, in all-electron Hartree–Fock in PySCF (2 atoms): 4,286 s on 16 vCPUs (Intel Xeon).", "all-electron runs of a free atom in PySCF, from each high-spin filling of its s and d orbitals: r²SCAN, LDA, PBE0, ωB97M-V, Hartree–Fock, MP2 and CCSD(T) (1 atoms): 227 s on 16 vCPUs (AMD EPYC).", "all-electron r²SCAN single points without spin in PySCF, of the pair and its atoms (2 atoms): 171 s on 16 vCPUs (AMD EPYC)."]}